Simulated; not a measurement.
{"formula": "YV0.75Fe0.25O3", "space_group": "Pnma", "property": "random alloy", "of": {"alloy": "YV1-xFexO3", "x": 0.25}, "method": {"name": "r²SCAN+U (U = 1 eV on V and 2.5 eV on Fe) on a special quasirandom cell of 80 atoms, at 0 K and without the entropy of mixing; the gap is HSE06's without spin–orbit coupling, from that cell's highest filled level to its lowest empty one", "program": "The DFT code, and icet 4.0 for the arrangement", "known_error": "In our tests on 44 magnetic insulators of 3d metals, HSE06 missed the measured gap, mostly an edge of absorption, by 0.7 eV on average, and was usually too wide."}, "notes": ["The gap is that of one small arrangement, whose outermost levels may lie on a few atoms, so it can differ in a larger cell.", "In our tests two codes' mixing energies differed by up to 1.3 meV per atom, which here would be 0.03 eV in the interaction parameter.", "r²SCAN+U can choose the wrong magnetic order for an end member, or give one to a crystal that really has none.", "The cell holds only 4 Fe atoms, so it is a rough stand-in for a random alloy.", "The distances are means over each shared site's 6 nearest atoms.", "The formation energy is relative to hcp Y (ferromagnetic in r²SCAN, unlike the real metal; the moments lower that metal by about 40 meV per Y atom), V's fitted energy, Fe's fitted energy and O₂'s fitted energy."], "values": {"band_gap_eV": 2.14, "mixing_energy_meV_per_atom": 4.1, "interaction_parameter_eV_per_shared_site": 0.109, "formation_energy_eV_per_atom": -3.179, "net_spin_moment_μB_per_atom": 0.0, "mean_sizes_of_spin_moments_in_atomic_spheres_μB": {"V": 1.46, "Fe": 3.93}, "density_g_per_cm3": 5.57, "volume_Å3_per_atom": 11.27, "volume_above_vegards_law_percent": -0.2, "mean_nearest_neighbour_distances_Å": {"V–O": 2.01, "Fe–O": 2.03}}, "structure": {"cell": {"a": 5.639, "b": 7.575, "c": 5.276}, "sites": [["Y", "4c", 0.0705, 0.25, 0.4798], [{"V": 0.75, "Fe": 0.25}, "4a", 0, 0, 0], ["O", "4c", 0.4591, 0.25, 0.6133], ["O", "8d", 0.1939, 0.5575, 0.6932]], "relaxed_in": "r²SCAN+U", "starting_structure": "one between the relaxed YVO3 and YFeO3, both begun in the structure of YVO3, which is a measured one from the Crystallography Open Database"}, "ground_state": {"method": "r²SCAN+U", "program": "dft", "energy_above_hull_meV_per_atom": 4}, "notes_on_the_results": {"notes": ["The cell's spins were started in the antiferromagnetic order that was found for YFeO3, with its ions' orbitals filled as in the end members. Another cell, which was started in YVO3's order, gave a mixing energy of 10.2 meV per atom, at x = 0.25. No other start was tried, so a lower state may exist, and a real alloy's spins may be disordered. The mixing energy is taken from each end member's own lowest state, which for YVO3 is ferromagnetic.", "The structure is the supercell's average, in YVO3's symmetry, and the atoms lie up to 0.04 Å from its sites. A learned potential took the relaxation's first steps, and DFT finished it."]}, "run_times": {"this_property": ["r²SCAN+U single point, 30 runs: from 7 s (20 atoms, 90 k-points, light settings) to 74 s (20 atoms, 192 k-points, spin-polarised) on 4 vCPUs, summing to 14 min.", "r²SCAN+U single point, 35 runs (spin-polarised): from 8 s (20 atoms, 36 k-points, light settings) to 25 min (80 atoms, 48 k-points) on 16 vCPUs, summing to 49 min.", "r²SCAN+U search for the lowest filling of the orbitals, 3 runs (20 atoms, 18 k-points, spin-polarised, light settings): 35 s to 5.8 min each on 4 vCPUs, summing to 7.1 min.", "r²SCAN+U relaxation, 2 runs (20 atoms, spin-polarised): 73 s (90 k-points, 4 steps) and 84 s (36 k-points, 8 steps) on 4 vCPUs.", "r²SCAN+U relaxation (40 atoms, 24 k-points, spin-polarised, 5 steps): 6 s on one H100 GPU.", "r²SCAN+U relaxation, 5 runs (spin-polarised): from 11 s (20 atoms, 36 k-points, 5 steps) to 29 min (80 atoms, 48 k-points, 2 steps) on 16 vCPUs, summing to 49 min.", "r²SCAN+U single point with band energies, 3 runs (20 atoms, spin-polarised): from 19 s (180 k-points, bands at 5 k-points) to 41 s (200 k-points, bands at 118 k-points) on 16 vCPUs (AMD EPYC), summing to 97 s.", "r²SCAN+U single point with band energies (20 atoms, 200 k-points, bands at 24 k-points, spin-polarised): 64 s on 4 vCPUs (Intel Xeon Platinum 8375C).", "The learned potential PET-OMat, first guess at the structure, which DFT may not use (20 atoms): 9 s on 4 vCPUs (AMD EPYC).", "The learned potential PET-OMat, relaxations of the shaken end members, with the choice of their supercell (80 atoms): 30 s on 4 vCPUs (Intel Xeon).", "icet and the learned potential PET-OMat, search for a special quasirandom structure, and its relaxation to start DFT from (80 atoms): 27 s on 4 vCPUs (Intel Xeon).", "r²SCAN+U relaxation, with its SCF unconverged, 2 runs (80 atoms, 3×3×3 k-mesh, spin-polarised): 26 to 33 min each on 16 vCPUs (AMD EPYC).", "r²SCAN+U relaxation, unconverged, 2 runs (80 atoms, 3×3×3 k-mesh, spin-polarised, 6 steps): 3.2 to 3.8 h each on 32 vCPUs (AMD EPYC).", "r²SCAN+U relaxation, unconverged (80 atoms, 3×3×3 k-mesh, spin-polarised, 6 steps): 43 min on 16 vCPUs (AMD EPYC).", "r²SCAN+U relaxation, 2 runs (80 atoms, spin-polarised): 9.7 min (3×3×3 k-mesh, 5 steps) and 25 min (48 k-points, 6 steps) on 16 vCPUs (AMD EPYC).", "r²SCAN+U single point (80 atoms, 48 k-points, spin-polarised): 19 min on 16 vCPUs (AMD EPYC).", "r²SCAN+U single point with band energies, 2 runs (80 atoms, 48 k-points, spin-polarised): 15 min (bands at 14 k-points) and 17 min (bands at 36 k-points) on 16 vCPUs (AMD EPYC).", "HSE06 single point with band energies (80 atoms, 8 k-points, bands at 1 k-point, spin-polarised): 9.8 min on 32 vCPUs (AMD EPYC).", "Together these used 306 vCPU-hours and 6 s of an H100.", "Its runs, timed or not, include those on its pure end members."]}}